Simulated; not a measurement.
{"formula": "C3H4KN7O", "space_group": "P2_1", "property": "surface energy and band edges", "of": {"face": "(1 0 -1)", "termination": "K (out of KH), with O at 0.83 Å, H (out of KH) at 1.01 Å and HN2 at 1.34 Å beneath it as cut"}, "method": {"name": "r²SCAN+rVV10 on a slab, with HSE06 for the band edges that are marked so", "program": "dft", "known_error": "In our tests on ten faces, ionisation energies were on average 0.4 eV off in HSE06 and 0.8 in r²SCAN, and up to 1.1 and 1.7 too low (MgO), and seven faces' affinities 0.3 and 0.4 eV off on average, and up to 0.9 and 1.2; the surface energy is untested."}, "notes": ["Layers, chains or molecules can stay where the learned potential left them, with forces under the limit, so the outer atoms' moves are unsure.", "The cut isn't flat, but goes round some atoms.", "The cut breaks 5.9 K–N (2.86 to 3.21 Å) and 2.0 K–O (2.81 Å) bonds per nm², for the two new faces together.", "The slab is bare and stoichiometric. A learned potential (PET-OMat) chose its cut and starting positions, from which r²SCAN+rVV10 relaxed it, with its middle held. A reconstruction may have been missed.", "The remaining notes are on the crystal's structure and ground state.", "The gap in r²SCAN+rVV10 is typically 20 to 30% too narrow, by our tests."], "structure": {"cell": {"a": 3.61, "b": 12.369, "c": 7.589, "beta": 94.21}, "sites": [["K", "2a", 0.0134, 0, 0.165], ["C", "2a", 0.2068, 0.7942, 0.8429], ["C", "2a", 0.3597, 0.142, 0.8106], ["C", "2a", 0.3934, 0.7506, 0.0027], ["O", "2a", 0.4762, 0.5459, 0.5735], ["N", "2a", 0.038, 0.3092, 0.4167], ["N", "2a", 0.0788, 0.4017, 0.3354], ["N", "2a", 0.0725, 0.895, 0.8292], ["N", "2a", 0.1398, 0.739, 0.6923], ["N", "2a", 0.3669, 0.2399, 0.738], ["N", "2a", 0.4906, 0.6449, 0.024], ["N", "2a", 0.4778, 0.8116, 0.1445], ["H", "2a", 0.2544, 0.2661, 0.6133], ["H", "2a", 0.2491, 0.0714, 0.7418], ["H", "2a", 0.3308, 0.5062, 0.4805], ["H", "2a", 0.3495, 0.6145, 0.5917]], "relaxed_in": "r²SCAN+rVV10", "starting_structure": "a measured one from the Crystallography Open Database", "slab": {"atoms": 192, "thickness_A": 20.1, "surface_cell": {"a": 8.16, "b": 12.37, "gamma": 90.0}}}, "values": {"surface_energy_J_per_m2": 0.23, "ionisation_energy_eV": 5.37, "electron_affinity_eV": 1.03, "ionisation_energy_hse06_eV": 5.82, "electron_affinity_hse06_eV": 0.56, "gap_at_face_eV": 4.34, "tensile_surface_stress_averaged_over_directions_N_per_m": 0.0, "outer_atoms_move_out_from_slab_middle_A": {"K": -0.07}}, "ground_state": {"method": "r²SCAN+rVV10", "program": "dft", "energy_above_hull_meV_per_atom": 187, "magnetic_order": "none"}, "notes_on_the_results": {"notes": ["Another cut of this face gives 0.21 J/m²."]}, "run_times": {"this_property": ["The learned potential PET-OMat, first guess at the structure, which DFT may not use (32 atoms): 16 s on 4 vCPUs (AMD EPYC).", "The learned potential PET-OMat, screening and relaxations of candidate slabs, 5 runs (at most 128 atoms): from 5.5 min (1 face) to 21 min (13 faces) on 16 vCPUs, summing to 46 min.", "r²SCAN+rVV10 single point, 28 runs: from 10 s (32 atoms, 54 k-points) to 13 min (192 atoms, 35 k-points, cell with vacuum) on 16 vCPUs, summing to 55 min.", "r²SCAN+rVV10 relaxation in a fixed cell, 10 runs (cell with vacuum): from 93 s (64 atoms, 10 k-points, 13 steps) to 7.4 min (192 atoms, 6 k-points, 8 steps) on 16 vCPUs, summing to 32 min.", "r²SCAN+rVV10 single point with band energies, 5 runs (cell with vacuum): from 46 s (96 atoms, 12 k-points, bands at 21 k-points) to 5.8 min (192 atoms, 6 k-points, bands at 14 k-points) on 16 vCPUs (Intel Xeon), summing to 17 min.", "r²SCAN+rVV10 single point with band energies, 2 runs (32 atoms, bands at 1 k-point): 26 s (20 k-points) and 29 s (24 k-points) on 4 vCPUs (Intel Xeon).", "HSE06 single point with band energies (32 atoms, 20 k-points, bands at 2 k-points): 34 s on 16 vCPUs (AMD EPYC).", "HSE06 single point, 5 runs (cell with vacuum): from 59 s (64 atoms, 4 k-points) to 2.3 min (128 atoms, 2 k-points) on 16 vCPUs, summing to 8.2 min.", "Together these used 42 vCPU-hours.", "These runs were for 9 cuts of its faces together."]}}